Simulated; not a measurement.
{"formula": "Fe3V2Sb(PO4)6", "space_group": "R3", "property": "magnetic ground state among collinear orders", "method": {"name": "r²SCAN+U (U = 2.5 eV on Fe and 1 eV on V)", "program": "dft", "known_error": "On oxides and halides with a U in our tests, it told rightly whether a magnet has a net moment or is an antiferromagnet in 158 of 184, missed measured ordered moments by 0.3 μB on average, and gave an order to 10 of 11 that really have none. Its competing phases and elements may have used any of our builds. Put on one zero, their energies agreed within 0.13 meV per atom in nine of ten, but about one magnetic run in fifty ended in another state."}, "notes": ["The moments are spins alone, and a site's is that within a sphere whose radius is about 0.4 of its atom's shortest bond.", "A label such as Fe1 counts that element's sites, in the structure's order.", "The values with spin–orbit coupling rest on a further run, with no atom moved and the spins started along c. All the others leave it out.", "In our tests on oxides, the gap in r²SCAN with a U missed measured ones by 0.5 eV on average, and was about as often too wide as too narrow."], "caution": "Some of these results are doubtful; see the notes after them.", "values": {"magnetic_order": "ferrimagnetic", "kind_of_order_is_decided_in_this_method": true, "net_moment_μB_per_formula_unit": 5.0, "magnetisation_T": 0.13, "site_moments_μB": {"Fe1": -3.99, "Fe2": 4.02, "Fe3": 4.0, "V1": -2.25, "V2": 2.28, "O2": 0.06, "O3": 0.07, "O5": -0.07, "O6": 0.07, "O7": 0.05, "O8": -0.04}, "with_spin_orbit": {"sizes_of_spin_moments_μB": {"Fe": 4.0, "V": 2.27}, "net_spin_moment_μB_per_formula_unit": 5.0}, "without_it_on_the_same_k_points": {"sizes_of_spin_moments_μB": {"Fe": 4.0, "V": 2.27}, "net_spin_moment_μB_per_formula_unit": 5.0}, "list_of_orders": [{"order": "the ground state's order (spins opposed in all of the Fe1–V2 pairs at 2.97 Å, all of the Fe1–Fe2 pairs at 4.37 Å and none of the Fe2–V2 pairs at 4.96 Å)", "energy_meV_per_magnetic_atom": -42}, {"order": "spins opposed in all of the Fe1–V2 pairs at 2.97 Å, all of the Fe1–Fe2 pairs at 4.37 Å and 1/3 of the Fe2–V2 pairs at 4.96 Å", "energy_meV_per_magnetic_atom": -39}, {"order": "spins opposed in all of the Fe1–V2 pairs at 2.97 Å, none of the Fe1–Fe2 pairs at 4.37 Å and 1/3 of the Fe2–V2 pairs at 4.96 Å", "energy_meV_per_magnetic_atom": -39}, {"order": "Fe opposed to V (spins opposed in all of the Fe1–V2 pairs at 2.97 Å, none of the Fe1–Fe2 pairs at 4.37 Å and all of the Fe2–V2 pairs at 4.96 Å)", "energy_meV_per_magnetic_atom": -35}, {"order": "parallel spins", "energy_meV_per_magnetic_atom": 0}]}, "structure": {"cell": {"a": 8.585, "c": 20.775}, "sites": [["Fe", "3a", 0, 0, 0], ["Fe", "3a", 0, 0, 0.2112], ["Fe", "3a", 0, 0, 0.4983], ["V", "3a", 0, 0, 0.3554], ["V", "3a", 0, 0, 0.8601], ["Sb", "3a", 0, 0, 0.7119], ["P", "9b", 0.0025, 0.2938, 0.1046], ["P", "9b", 0.0387, 0.6696, 0.2706], ["O", "9b", 0.0157, 0.1781, 0.7778], ["O", "9b", 0.0173, 0.8349, 0.2802], ["O", "9b", 0.1359, 0.4662, 0.8326], ["O", "9b", 0.1367, 0.6662, 0.3337], ["O", "9b", 0.1412, 0.4645, 0.7107], ["O", "9b", 0.1455, 0.678, 0.2122], ["O", "9b", 0.1645, 0.4844, 0.0977], ["O", "9b", 0.1675, 0.6871, 0.599]], "relaxed_in": "r²SCAN+U (U = 2.5 eV on Fe and 1 eV on V)", "starting_structure": "a calculated one from the Materials Project"}, "ground_state": {"method": "r²SCAN+U", "program": "dft", "energy_above_hull_meV_per_atom": 65}, "notes_on_the_results": {"notes": ["By their coarse meshes of k-points, the list's energies can be several meV off.", "Spins are opposed in all of the Fe1–V2 pairs at 2.91 Å and in all of the Fe3–V1 pairs at 2.97 Å.", "This is the lowest state found from 46 collinear starts. The list's distances and energies, per Fe or V atom, are from rougher runs with fewer k-points, on the structure relaxed from parallel spins. With the two compared states relaxed and with the full k-points, this state lies 47 meV per Fe or V atom below parallel spins. The list leaves out further states, from −38 up."]}}